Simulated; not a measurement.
{"formula": "YScNi2Ga2", "space_group": "P-3m1", "property": "orbital make-up of the electronic states", "method": {"name": "r²SCAN, with Löwdin's projections of the states", "program": "our DFT code", "known_error": "In our tests on 61 crystals, our DFT code and VASP agreed within 0.05 eV on a centre and 1 point on a share nine times in ten, but another choice of orbitals often changes a share by 10 to 60% of itself, and typically moves a centre by 0.1 eV, or by 0.3 for an early metal's d and 0.7 for a metal's p."}, "notes": ["Our DFT code projects the states on free atoms' orbitals, made orthogonal by Löwdin's method, and our own script averages over energy, so counts and shares are approximate.", "A shell's centre is the mean energy of the middle 80% of its filled states, over all its element's atoms, and its marks are the means around their 10% and 90% points. Its count includes its share of the bonds, so a formally empty shell has one too.", "Energies are from the Fermi level, and states are counted down to −12 eV, or −17 for Y 4d, Sc 3d, Ga 4s and Ga 4p. A shell may have gaps between its marks, so its centre is a mean and needn't be a level. Weight in a distant band can pull a mark far out, and the centre too.", "Densities of states are of both spins, and are converged to about 5%, except beside narrow peaks and in dips. Those at the Fermi level are averaged over about 0.1 eV, so beside a steep edge they take in its tail.", "The rest of the states lies in shells that aren't named, such as most elements' outer s, or in no orbital, as between the atoms. Most metals' empty p shells aren't projected on, so their neighbours' counts and shares take in part of that weight.", "The d shells of Y and Sc are wide enough to take in part of the neighbours' states, so their weight in the filled states and at the Fermi level can be too high."], "values": {"filled_shells": {"Y 4d": {"electrons_per_atom": 2.0, "centre_eV": -2.2, "lower_mark_eV": -6.0, "upper_mark_eV": -0.4}, "Sc 3d": {"electrons_per_atom": 1.9, "centre_eV": -2.11, "lower_mark_eV": -5.7, "upper_mark_eV": -0.3}, "Ni 3d": {"electrons_per_atom": 8.8, "centre_eV": -1.8, "lower_mark_eV": -2.7, "upper_mark_eV": -1.0}, "Ga 4s": {"electrons_per_atom": 1.2, "centre_eV": -6.63, "lower_mark_eV": -8.1, "upper_mark_eV": -3.0}, "Ga 4p": {"electrons_per_atom": 2.6, "centre_eV": -2.33, "lower_mark_eV": -4.7, "upper_mark_eV": -0.3}}, "states_at_the_fermi_level_per_eV_per_atom": 0.64, "mean_states_per_eV_per_atom_in_ranges_from_the_fermi_level": {"−1.5 to 0 eV": 1.02, "−0.3 to 0 eV": 0.72, "0 to 0.3 eV": 0.61, "0 to 1.5 eV": 0.56}, "shares_at_the_fermi_level_percent": {"Ga 4p": 33, "Ni 3d": 28, "Sc 3d": 17, "Y 4d": 15, "Ga 4s": 1, "the rest": 6}, "states_at_the_fermi_level_per_eV_per_atom_of_its_element": {"Y 4d": 0.58, "Sc 3d": 0.65, "Ni 3d": 0.53, "Ga 4s": 0.017, "Ga 4p": 0.64}}, "structure": {"cell": {"a": 4.222, "c": 6.617}, "sites": [["Y", "1a", 0, 0, 0], ["Sc", "1b", 0, 0, 0.5], ["Ni", "2d", "1/3", "2/3", 0.2961], ["Ga", "2d", "1/3", "2/3", 0.7139]], "relaxed_in": "r²SCAN", "starting_structure": "a calculated one from the Alexandria database"}, "ground_state": {"method": "r²SCAN", "program": "our DFT code", "energy_above_hull_meV_per_atom": 8, "magnetic_order": "none"}, "notes_on_the_results": {"notes": ["Within 1.5 eV of the Fermi level the density of states, per eV and atom and averaged over about 0.1 eV, is highest (2.95) at the lower end of that range. Within 1.5 eV of the Fermi level it is lowest (0.34) at +0.75 eV."]}, "run_times": {"this_property": ["Our DFT code, r²SCAN single point with density of states (6 atoms, 600 k-points, 3,240-point k-mesh for the density of states): 12 s on 16 vCPUs (AMD EPYC)."]}}